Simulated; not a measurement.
{"formula": "Na3Pa2NbN6", "space_group": "C2/m", "property": "relaxed structure and formation energy", "method": {"name": "r²SCAN", "program": "dft", "known_error": "On compounds of Pa to Cm in our tests, with or without rVV10, it missed over 50 measured formation enthalpies by 0.07 to 0.08 eV per atom and 147 volumes by 2.2% on average. Its competing phases and elements may have used any of our builds. Put on one zero, their energies agreed within 0.13 meV per atom in nine of ten, but about one magnetic run in fifty ended in another state."}, "notes": ["A learned potential took the relaxation's first steps, and DFT finished it. No distortion of lower symmetry was looked for, except any that an order of spins or orbitals brings, so the crystal may be unstable against one.", "The values with spin–orbit coupling rest on a further run, with no atom moved. All the others leave it out. With Pa to Cm we haven't tested the coupling's effect on the formation energy against measurement, and it can differ much between functionals and between programs.", "The hull is built from a list of measured and predicted phases of these elements, in the same method. Most of those were relaxed by a learned potential and then loosely by DFT, which in a few left the potential's cell as it was.", "In our tests the cohesive energies of 22 transition metals missed by 0.4 eV per atom on average, and a compound carries its elements' errors in proportion.", "In our tests the cohesive energies of Th to Cm missed by up to 1 eV per atom.", "A label such as Na1 counts that element's sites, in the structure's order.", "The formation energy is relative to bcc Na, tetragonal Pa, bcc Nb and N₂ molecules.", "Our list of phases has no other structure of this formula, so none was compared.", "Few compounds of Pa have been made, so a missing competing phase is likelier than usual.", "Protactinium has no stable isotope, so this crystal is radioactive.", "The gap in r²SCAN is typically 20 to 30% too narrow, by our tests.", "With spin–orbit coupling a gap in r²SCAN is usually too narrow, so it needn't be nearer the real one than the gap without."], "values": {"formation_energy_eV_per_atom": -1.26, "energy_above_hull_meV_per_atom": 29, "cohesive_energy_eV_per_atom": 5.52, "band_gap_eV": 1.6, "gap_is_direct": false, "least_direct_gap_eV": 1.67, "density_g_per_cm3": 6.86, "volume_Å3_per_atom": 14.28, "magnetic_order": "none", "formation_energy_with_spin_orbit_eV_per_atom": -1.278, "band_gap_with_spin_orbit_eV": 1.35, "least_direct_gap_with_spin_orbit_eV": 1.59, "dimensions_of_bonding": 3, "is_polar": false, "nearest_neighbours_Å": {"Nb–N": 2.15, "Pa–N": 2.29, "Na–N": 2.55}, "neighbours": {"Na1": "6 N (4 at 2.61 and 2 at 2.70 Å) [NaN₆ octahedron, angles 77 to 103°]", "Na2": "6 N (2 at 2.55, 2 at 2.59 and 2 at 2.80 Å) [NaN₆ octahedron, angles 78 to 102°]", "Pa": "6 N at 2.29 Å, 3 Pa (2 at 3.41 and 1 at 3.43 Å), 3 Nb at 3.42 Å and 6 Na (2 at 3.44, 2 at 3.45 and 2 at 3.49 Å) [PaN₆ octahedron, angles 77 to 100°]", "Nb": "6 N at 2.15 Å, 6 Na (4 at 3.39 and 2 at 3.45 Å) and 6 Pa at 3.42 Å [NbN₆ octahedron, angles 82 to 98°]", "N1": "1 Nb at 2.15 Å, 2 Pa at 2.29 Å and 3 Na (2 at 2.55 and 1 at 2.70 Å)", "N2": "1 Nb at 2.15 Å, 2 Pa at 2.29 Å and 3 Na (1 at 2.59, 1 at 2.61 and 1 at 2.80 Å)"}, "shortest_distances_of_other_pairs_Å": {"Na–Na": 3.21}, "lowest_mixture_of_other_formulas": [{"formula": "NaPaN2", "space_group": "R-3m", "share_of_atoms": 0.667, "formation_energy_eV_per_atom": -1.435, "structure_is_from": "OQMD"}, {"formula": "NaNbN2", "space_group": "P2/c", "share_of_atoms": 0.333, "formation_energy_eV_per_atom": -0.998, "structure_is_from": "our own calculations"}], "energy_above_that_mixture_meV_per_atom": 29}, "structure": {"cell": {"a": 5.915, "b": 10.262, "c": 5.969, "beta": 108.95}, "sites": [["Na", "2a", 0, 0, 0], ["Na", "4g", 0, 0.3435, 0], ["Pa", "4h", 0, 0.1669, 0.5], ["Nb", "2d", 0, 0.5, 0.5], ["N", "4i", 0.2444, 0, 0.6877], ["N", "8j", 0.22, 0.3419, 0.6886]], "relaxed_in": "r²SCAN", "before_relaxation": {"source": "a calculated one from the Alexandria database", "space_group": "C2/m", "cell": {"a": 5.947, "b": 10.314, "c": 6.028, "beta": 108.89}, "sites": [["Na", "2a", 0, 0, 0], ["Na", "4g", 0, 0.3428, 0], ["Pa", "4h", 0, 0.1669, 0.5], ["Nb", "2d", 0, 0.5, 0.5], ["N", "4i", 0.2422, 0, 0.6871], ["N", "8j", 0.221, 0.3408, 0.6876]]}}, "notes_on_the_results": {"notes": ["Through its 6 N, each Na shares edges with 6 Na, 4 Pa and 2 Nb, and corners with 4 Pa and 2 Nb. Through its 6 N, Pa shares edges with 6 Na, 3 Pa and 3 Nb, and corners with 6 Na. Through its 6 N, Nb shares edges with 6 Na and 6 Pa, and corners with 6 Na.", "No moments survive from a start with parallel spins.", "The band gap is indirect, from the zone-boundary point k = (0.5, 0.5, 0) to Γ. The least direct gap lies at Γ. Here k is in the reciprocal axes of the conventional cell."]}, "run_times": {"relaxation_and_ground_state": ["The learned potential PET-MAD, first guess at the structure, which DFT may not use (12 atoms): 12 s on 4 vCPUs (AMD EPYC).", "r²SCAN single point, 3 runs (12 atoms): from 8 s (36 k-points) to 28 s (240 k-points) on 4 vCPUs (Intel Xeon), summing to 59 s.", "r²SCAN relaxation (12 atoms, 4×4×4 k-mesh, 6 steps): 26 s on 4 vCPUs (Intel Xeon).", "r²SCAN single point with band energies (12 atoms, 4×4×4 k-mesh, bands at 94 k-points): 14 s on 16 vCPUs (Intel Xeon).", "r²SCAN single point with band energies (12 atoms, 4×4×4 k-mesh, bands at 12 k-points): 21 s on 4 vCPUs (Intel Xeon).", "r²SCAN+SOC single point with band energies, 2 runs (12 atoms, 36 k-points): 13 s (with a search for the band edges over many further k-points) and 17 s (bands at 11 k-points) on 16 vCPUs (Intel Xeon).", "Together these used 20 vCPU-minutes."]}}